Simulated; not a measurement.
{"formula": "KCuThSe2S", "space_group": "Cmcm", "property": "orbital make-up of the electronic states", "method": {"name": "r²SCAN+rVV10, with Löwdin's projections of the states", "program": "our DFT code", "known_error": "In our tests on 61 crystals, our DFT code and VASP agreed within 0.05 eV on a centre and 1 point on a share nine times in ten, but another choice of orbitals often changes a share by 10 to 60% of itself, and typically moves a centre by 0.1 eV, or by 0.3 for an early metal's d and 0.7 for a metal's p."}, "notes": ["Our DFT code projects the states on free atoms' orbitals, made orthogonal by Löwdin's method, and our own script averages over energy, so counts and shares are approximate.", "A shell's centre is the mean energy of the middle 80% of its filled states, over all its element's atoms, and its marks are the means around their 10% and 90% points. Its count includes its share of the bonds, so a formally empty shell has one too.", "Energies are from the valence-band top, and states are counted down to −12 eV, or −17 for K 3p, Th 6d, Se 4p and S 3p. A shell may have gaps between its marks, so its centre is a mean and needn't be a level. Weight in a distant band can pull a mark far out, and the centre too.", "The shares of the highest filled and the lowest empty state are means over any states that are degenerate with them. Those within 0.3 eV can differ, since a flatter band nearby can outweigh that state.", "In reality the 5f states of Th are much changed by spin–orbit coupling and by correlation, which are left out, so their figures are only a rough guide.", "The rest of the states lies in shells that aren't named, such as most elements' outer s, or in no orbital, as between the atoms. Most metals' empty p shells aren't projected on, so their neighbours' counts and shares take in part of that weight.", "The d shell of Th is wide enough to take in part of the neighbours' states, so its weight in the filled states can be too high.", "The f shell of Th is empty in the free atom, so its count is mixed in from other states, and its weight in the filled states depends much on the projection.", "r²SCAN puts the empty f levels of Th too low, so their share of the lowest empty states can be too high.", "These states are calculated without spin–orbit coupling, which would split Se 4p, Th 5f and Th 6d.", "The remaining notes are on the crystal's structure and ground state.", "r²SCAN+rVV10 puts Cu's and Ag's filled d levels too high, so such a compound's gap is typically 0.6 to 1.1 eV too narrow, and can close."], "values": {"filled_shells": {"K 3p": {"electrons_per_atom": 6.0, "centre_eV": -13.37, "lower_mark_eV": -13.5, "upper_mark_eV": -13.1}, "Cu 3d": {"electrons_per_atom": 9.7, "centre_eV": -1.54, "lower_mark_eV": -2.9, "upper_mark_eV": -0.4}, "Th 6d": {"electrons_per_atom": 2.4, "centre_eV": null, "lower_mark_eV": null, "upper_mark_eV": -0.9}, "Th 5f": {"electrons_per_atom": 0.7, "centre_eV": -1.37, "lower_mark_eV": -4.1, "upper_mark_eV": -0.3}, "Se 4p": {"electrons_per_atom": 4.7, "centre_eV": -2.0, "lower_mark_eV": -3.4, "upper_mark_eV": -0.5}, "S 3p": {"electrons_per_atom": 4.7, "centre_eV": -2.89, "lower_mark_eV": -4.3, "upper_mark_eV": -0.6}}, "shares_within_0.3_eV_of_the_valence_band_top_percent": {"Cu 3d": 43, "Se 4p": 29, "S 3p": 18, "Th 5f": 5, "Th 6d": 2, "the rest": 2}, "shares_within_0.3_eV_of_the_conduction_band_bottom_percent": {"Th 6d": 67, "Se 4p": 11, "Th 5f": 6, "Cu 3d": 2, "S 3p": 1, "the rest": 13}, "shares_of_the_highest_filled_state_percent": {"Cu 3d": 44, "Se 4p": 23, "S 3p": 22, "Th 5f": 10, "the rest": 1}, "shares_of_the_lowest_empty_state_percent": {"Th 6d": 71, "Se 4p": 10, "Cu 3d": 2, "the rest": 16}}, "structure": {"cell": {"a": 4.15, "b": 14.058, "c": 10.633}, "sites": [["K", "4c", 0, 0.2654, 0.25], ["Cu", "4c", 0, 0.5328, 0.25], ["Th", "4a", 0, 0, 0], ["Se", "8f", 0, 0.3641, 0.5652], ["S", "4c", 0, 0.9419, 0.25]], "relaxed_in": "r²SCAN+rVV10", "starting_structure": "a calculated one from the Open Quantum Materials Database"}, "ground_state": {"method": "r²SCAN+rVV10", "program": "our DFT code", "energy_above_hull_meV_per_atom": 0, "magnetic_order": "none"}, "notes_on_the_results": {"notes": ["Part of Th 6d lies far down, among the s bands, which pull its lower mark down to −11.8 eV, and can pull its centre too, which comes out at −3.61 eV, so neither is given as a value.", "The highest energy at which K 3p holds most of the states is −13.26 eV, and the next band begins 0.20 eV above that."]}, "run_times": {"this_property": ["Our DFT code, r²SCAN+rVV10 single point with density of states (12 atoms, 147 k-points, 1,176-point k-mesh for the density of states): 64 s on 16 vCPUs (Intel Xeon)."]}}